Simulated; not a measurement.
{"property": "migration barrier of a dopant or an impurity", "host": "BN", "host_structure": "hexagonal", "guest": "Mn", "defect": "interstitial Mn", "charge": 0, "unpaired_electrons": 3, "choice_of_charge": "A rough first look in r²SCAN tried the charges +3, +2, +1 and 0, and set aside +3, for which it had no lowest form that held its carriers. This one was taken as the lowest of the rest over part of the gap. It needn't be the stable one at a given Fermi level.", "definition": "The highest point of the lowest path that was found on which the guest can travel without end in at least one direction, counted from the defect's lowest form (a form is a relaxed local minimum), at a fixed charge and spin. As for diffusion in equilibrium, the path needn't pass through that form, though a guest that starts there has to get out of it first. The guest may take a host atom's site while that atom stays beside it (within 3.3 Å for the lowest form, unless the path has a lower one, and about 4.7 Å on the way, or 0.3 Å more in the larger cell). It leaves out the energy to form the defect, and any trapping at others.", "method": "Plane-wave PAW DFT in our DFT code, on the host's measured lattice (Wyckoff, Crystal Structures, volume 1, 1963), with the supercell fixed and all atoms free, but for one far atom in each layer, whose two coordinates along the layer were fixed to keep the layers in register. Forms were relaxed from many starts and joined by climbing-image elastic bands, in r²SCAN at 420 eV, in 128 sites with one mean-value k-point. The search then went on from its low forms and hops in 432 sites with the Γ point. In all it took 116 relaxations and 112 bands in r²SCAN. r²SCAN's barrier is from single points on the deciding structures, at 520 eV with one mean-value k-point. HSE06's adds to each of those the change from r²SCAN to HSE06 in the 128-site cell, where both relaxed the forms and the bands. HSE06 had no search of its own. The number of unpaired electrons was held, and a path on which it changes could be lower. There is no zero-point, thermal, spin–orbit or added dispersion term.", "known_errors": "Against measured barriers of interstitials, r²SCAN missed 13 in covalent semiconductors, mostly silicon, by 0.11 eV on average (at worst 0.75 too low); 5 of H, Li and He in TiO₂, SnO₂ and In₂O₃ by 0.42 eV on average (at worst 1.15 too low); and 10 loosely measured ones, most in nitrides, by 0.43 eV on average (at worst 1.15 too low). HSE06 did about as well. None was of a halogen or in HfO₂, ZrO₂ or Al₂O₃, and a measured barrier can include trapping or be along a harder direction. The search can miss a lower form or path. A second one, with other random starts and twice the effort, moved 3 of 97 barriers by over 0.1 eV. VASP, on the same structures, came within 0.02 eV of 18 r²SCAN barriers of closed-shell defects in hosts with a gap, on average, and 0.11 at worst.", "migration_barrier_eV": {"r2SCAN": 0.54, "HSE06": 0.61}, "r2SCAN_barrier_is_for_travel": "within the (0 0 1) plane", "directions": {"about": "These are r²SCAN's as relaxed, and those by extent count from form A. Directions and planes are in the conventional cell, and stand for their equivalents, which together may span more dimensions than one path does. All but the lowest had a lighter search, and so are upper bounds.", "r2SCAN_barriers_by_extent_of_travel_eV": {"within the (0 0 1) plane": 0.54}}, "path": {"about": "Structures and energies here are r²SCAN's as relaxed, before the final single points, and energies count from form A. A letter stands for all of a form's copies by symmetry, and a hop may be taken either way. Up to five of the lowest forms are listed, with those on the path. Other atoms than those named may lie well off their sites.", "forms": {"A": {"r2SCAN_energy_eV": 0.0, "is": "Mn between the sites. Nearest to the guest are 6 B at 2.28 to 2.29 Å and at least 6 N at 2.31 to 2.32 Å."}, "B": {"r2SCAN_energy_eV": 0.49, "is": "Mn between the sites. Nearest to the guest are 2 N at 2.02 to 2.21 Å, 1 B at 2.07 Å, 3 B at 2.31 to 2.34 Å and 2 N at 2.50 Å."}}, "hops": [{"hop": 1, "between": ["B", "B"], "largest_moves": "Mn by 0.5 Å", "r2SCAN_energies_along_it_eV": [0.49, 0.51, 0.54, 0.51, 0.49], "is_the_highest": true}, {"hop": 2, "between": ["B", "B"], "largest_moves": "Mn by 0.9 Å", "r2SCAN_energies_along_it_eV": [0.49, 0.51, 0.53, 0.52, 0.49]}], "a_sequence_of_hops_that_repeats": [1, 2], "at_the_highest_saddle": "Nearest to the guest are 1 N at 2.00 Å, 2 B at 2.04 to 2.16 Å, 3 N at 2.25 to 2.39 Å and 2 B at 2.49 Å.", "r2SCAN_top_of_the_lowest_path_found_that_passes_through_A_as_relaxed_eV": 0.58}, "other_spins_with_energies_over_this_lowest_form": [{"unpaired_electrons": 1, "lowest_form_eV": {"r2SCAN_in_the_smaller_cell": 0.56}, "top_of_its_path_eV": {"r2SCAN_in_the_smaller_cell": 1.4}}], "r2SCAN_as_relaxed_by_sites_in_the_supercell_eV": {"128": 0.56, "432": 0.54, "128, for the larger cell's form and saddle": 0.56}, "structures": {"about": "The cells are the host's measured ones. The atoms are those within 4.5 Å of the guest, in Å from it, as r²SCAN relaxed them. The saddle needn't lie beside the lowest form.", "space_group": "P6_3/mmc (194)", "conventional_cell_ang": [[2.504, 0.0, 0.0], [-1.252, 2.169, 0.0], [0.0, 0.0, 6.661]], "supercell_ang": [[15.024, 0.0, 0.0], [-7.512, 13.011, 0.0], [0.0, 0.0, 19.983]], "lowest_form": ["Mn 0.00 0.00 0.00", "B -1.27 0.73 1.75", "B 0.00 -1.47 1.75", "B -1.27 -0.73 -1.75", "B 1.27 0.73 1.75", "B 0.00 1.46 -1.76", "B 1.27 -0.73 -1.75", "N 0.00 1.45 1.80", "N 1.26 -0.73 1.80", "N 1.26 0.73 -1.80", "N -1.26 0.73 -1.80", "N -1.26 -0.73 1.80", "N 0.00 -1.46 -1.80", "B 2.51 1.45 -1.73", "B 0.00 2.90 1.73", "B 2.51 -1.45 1.73", "B -2.51 -1.45 1.73", "B -2.52 1.45 -1.73", "B 0.00 -2.90 -1.73", "N -2.52 1.45 1.72", "N 2.52 1.45 1.73", "N 2.52 -1.46 -1.73", "N 0.00 -2.91 1.72", "N 0.00 2.91 -1.73", "N -2.52 -1.46 -1.72", "N 2.50 2.89 -1.70", "N 3.76 0.72 -1.70", "N 1.25 3.62 1.70", "N -1.25 3.62 1.70", "N 3.76 -0.72 1.70", "N 2.50 -2.90 1.69", "N -2.51 2.89 -1.70", "N -3.76 -0.72 1.70", "N -3.76 0.72 -1.70", "N 1.25 -3.62 -1.70", "N -2.51 -2.90 1.70", "N -1.26 -3.62 -1.70", "B 1.25 3.62 -1.70", "B 3.76 -0.73 -1.70", "B 2.51 2.89 1.70", "B 3.76 0.73 1.70", "B -2.51 2.89 1.70", "B -1.25 3.62 -1.70", "B -3.76 0.73 1.70", "B 2.51 -2.90 -1.70", "B 1.25 -3.62 1.70", "B -1.25 -3.62 1.70", "B -3.76 -0.73 -1.70", "B -2.51 -2.90 -1.70"], "highest_saddle": ["Mn 0.00 0.00 0.00", "N -0.13 -0.08 1.99", "B -0.13 -0.07 -2.03", "B 1.14 0.66 1.71", "N 1.13 0.65 -1.84", "N -0.12 -1.52 -1.83", "N -1.38 0.66 -1.84", "B -0.13 -1.54 1.96", "B -1.40 0.66 1.96", "B 2.39 -0.07 -1.71", "B 1.13 2.11 -1.71", "B 1.14 -2.24 -1.71", "B -1.38 2.11 -1.71", "N 2.40 -0.08 1.87", "N 1.13 2.12 1.87", "B -1.38 -2.24 -1.71", "B -2.63 -0.07 -1.71", "N 1.14 -2.25 1.94", "N -1.38 2.11 1.94", "N -1.38 -2.25 1.93", "N -2.64 -0.07 1.93", "N 2.39 -1.52 -1.71", "N -0.12 2.83 -1.71", "B 2.40 -1.51 1.91", "B -0.11 2.83 1.91", "N -2.63 -1.52 -1.69", "B -2.63 -1.52 1.91", "N 3.63 0.65 -1.62", "N 2.38 2.82 -1.62", "B 3.64 0.65 1.84", "B 2.38 2.83 1.84", "N 1.13 -3.68 -1.61", "N -2.62 2.82 -1.61", "N -1.37 -3.68 -1.61", "N -3.88 0.65 -1.61", "B 1.13 -3.69 1.88", "B -2.63 2.83 1.88", "B -1.38 -3.69 1.87", "B -3.89 0.65 1.87", "B 3.64 2.10 -1.59"]}, "warnings_in_any_run_including_those_set_aside": {"cutoff_below_recommended": "The cutoff of 420 eV is below the recommended 500 eV.", "changed_orbitals": "An atom's p, d or f electrons moved to other orbitals or atoms between two SCF runs.", "changed_spin": "The magnetic moment of an atom or the cell changed by 0.5 Bohr magnetons between two SCF runs.", "neb_electronic_states": "The barrier may be based on energies from two different electronic states.", "neb_end_point": "The last end point is at least 0.059 eV higher than another geometry on the same side of the energy maximum, so the barrier from this end point is underestimated.", "barrier_in_doubt": "The path is highest at an end point, so it has no barrier, to the accuracy of force_tolerance."}, "run_times": ["a first look at one charge, with several r²SCAN relaxations side by side, in our DFT code (129 atoms): 559 s on 16 vCPUs (AMD EPYC).", "a stretch of the search, which is many r²SCAN relaxations and elastic bands, in our DFT code, 10 runs (129 atoms): 4,687 to 12,992 s each on 16 vCPUs (AMD EPYC, Intel Xeon).", "r²SCAN single point, in our DFT code, 6 runs (129 atoms): 20 to 38 s each on 16 vCPUs (AMD EPYC, Intel Xeon).", "a stretch of the search, which is many r²SCAN relaxations and elastic bands, in our DFT code, 2 runs (433 atoms): 2,420 to 6,657 s each on 32 vCPUs (AMD EPYC, Intel Xeon).", "r²SCAN single point, at the higher cutoff and on the finer mesh, in our DFT code, 4 runs (433 atoms): 138 to 274 s each on 16 vCPUs (AMD EPYC).", "relaxations in r²SCAN and then in HSE06, in our DFT code (129 atoms): 165 s on 16 vCPUs (AMD EPYC).", "elastic bands in r²SCAN and then in HSE06, with their ends' relaxations, in our DFT code, 3 runs (129 atoms): 1,257 to 2,166 s each on 16 vCPUs (AMD EPYC).", "HSE06 single point, in our DFT code (129 atoms): 103 s on 16 vCPUs (AMD EPYC)."]}